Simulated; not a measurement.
{"formula": "BiMgF5", "space_group": "C2/c", "property": "phonon spectrum", "method": {"name": "harmonic phonons by finite displacements in r²SCAN", "program": "Our DFT code for the forces and phonopy 4.13 for the dynamical matrices, with our own scripts for the force constants, their interpolation and the sums", "known_error": "In our tests of r²SCAN, 11 of 136 crystals with a measured structure had an imaginary mode, and in 7 crystals whose lowest mode was at 20i to 73i cm⁻¹, VASP's lay within 9 cm⁻¹ of it. Those tests had phonopy's usual interpolation, and not this one, which hasn't been tested against measurement. It's least sure for the softest sound waves, which it can make too stiff or too soft, above all in layers, chains or molecules."}, "notes": ["The force constants are from frozen waves at 6 distinct wavevectors, on a superlattice that is at least 11 Å across.", "The LO–TO splitting is from Born charges and ε∞ found by perturbation theory in our DFT code with r²SCAN.", "The optical frequencies at Γ are without the shift of the longitudinal modes.", "The zone's boundary is listed only where a wave doubles the cell.", "A negative frequency is an imaginary one.", "Wavevectors q are in the reciprocal axes of the conventional cell.", "The vibrations are calculated without spin–orbit coupling, which can shift them with such heavy atoms.", "The remaining notes are on the crystal's structure and ground state.", "Without spin–orbit coupling, the gap in r²SCAN of a compound of Pb, Bi or Po can be far wider than the real one, as it is in PbTe and Bi₂Te₃.", "With spin–orbit coupling a gap in r²SCAN is usually too narrow, so it needn't be nearer the real one than the gap without."], "caution": "Some of these results are doubtful; see the notes after them.", "values": {"has_imaginary_modes": true, "most_imaginary_frequency_cm-1": -14, "most_imaginary_at": "q = (1, 0, 0)", "highest_frequency_cm-1": 618, "optical_frequencies_at_gamma_cm-1": [24, 41, 56, 84, 97, 98, 100, 110, 113, 127, 140, 154, 174, 186, 187, 196, 219, 219, 226, 227, 232, 240, 256, 275, 296, 319, 334, 335, 338, 363, 368, 372, 389, 433, 458, 470, 493, 517, 552], "highest_longitudinal_frequency_at_gamma_cm-1": 616, "frequencies_at_zone_boundary_cm-1": {"q = (1, 0, 0)": [-14, 30, 38, 50, 61, 66, 85, 102, 104, 111, 120, 132, 133, 134, 139, 154, 177, 180, 185, 193, 218, 226, 227, 238, 240, 263, 277, 296, 320, 338, 343, 363, 368, 390, 390, 414, 435, 458, 470, 493, 541, 552], "q = (1/2, 1/2, 0)": [31, 52, 53, 56, 72, 88, 92, 100, 110, 110, 112, 114, 128, 140, 150, 152, 172, 177, 187, 191, 205, 209, 221, 242, 246, 252, 290, 314, 324, 325, 337, 359, 380, 387, 390, 429, 444, 457, 474, 490, 529, 582], "q = (1, 0, 1/2)": [38, 38, 69, 69, 87, 87, 99, 99, 108, 108, 116, 116, 127, 127, 168, 168, 182, 182, 194, 194, 205, 205, 245, 245, 253, 253, 296, 296, 325, 325, 360, 360, 372, 372, 404, 404, 423, 423, 489, 489, 557, 557], "q = (1/2, 1/2, 1/2)": [43, 64, 70, 70, 76, 80, 88, 90, 98, 109, 113, 116, 118, 129, 160, 166, 167, 177, 201, 208, 210, 219, 225, 228, 254, 263, 310, 320, 327, 330, 341, 348, 362, 373, 396, 411, 426, 432, 493, 515, 544, 555], "q = (0, 0, 1/2)": [45, 45, 60, 60, 67, 67, 85, 85, 102, 102, 109, 109, 125, 125, 184, 184, 196, 196, 206, 206, 223, 223, 244, 244, 256, 256, 302, 302, 323, 323, 330, 330, 368, 368, 408, 408, 421, 421, 521, 521, 545, 545]}, "dispersion_cm-1": {"(ζ, 0, 0)": {"ζ = 0": [0, 0, 0, 24, 41, 56, 84, 97, 98, 101, 110, 114, 127, 140, 154, 177, 187, 196, 218, 219, 221, 226, 227, 232, 240, 256, 275, 296, 319, 335, 335, 338, 363, 368, 372, 389, 433, 470, 493, 517, 552, 616], "ζ = 1/2*": [22, 24, 34, 60, 64, 69, 81, 89, 100, 110, 113, 114, 124, 138, 161, 173, 174, 178, 200, 205, 221, 226, 231, 234, 238, 259, 277, 295, 324, 336, 338, 348, 368, 377, 388, 405, 460, 467, 470, 477, 532, 607], "ζ = 1": [-14, 30, 38, 50, 61, 66, 85, 102, 104, 111, 120, 132, 133, 134, 139, 154, 177, 180, 185, 193, 218, 226, 227, 238, 240, 263, 277, 296, 320, 338, 343, 363, 368, 390, 390, 414, 435, 458, 470, 493, 541, 552]}, "(0, ζ, 0)": {"ζ = 0": [0, 0, 0, 24, 41, 56, 84, 97, 100, 101, 110, 113, 140, 143, 154, 174, 186, 187, 196, 219, 219, 226, 232, 240, 256, 257, 285, 296, 325, 334, 338, 356, 363, 368, 372, 433, 458, 470, 493, 505, 517, 558], "ζ = 1/2*": [23, 42, 50, 61, 66, 71, 87, 97, 110, 113, 118, 128, 132, 139, 151, 161, 167, 173, 186, 200, 205, 212, 214, 229, 247, 252, 312, 312, 327, 328, 353, 359, 365, 385, 389, 403, 466, 476, 479, 487, 533, 548], "ζ = 1": [-14, 30, 38, 50, 61, 66, 85, 102, 104, 111, 120, 132, 133, 134, 139, 154, 177, 180, 185, 193, 218, 226, 227, 238, 240, 263, 277, 296, 320, 338, 343, 363, 368, 390, 390, 414, 435, 458, 470, 493, 541, 552]}, "(0, 0, ζ)": {"ζ = 0": [0, 0, 0, 24, 41, 56, 88, 97, 98, 104, 110, 127, 140, 154, 158, 177, 187, 190, 196, 219, 226, 227, 232, 240, 256, 271, 275, 319, 325, 335, 335, 338, 363, 372, 389, 391, 433, 466, 493, 517, 544, 552], "ζ = 1/4*": [30, 35, 37, 50, 52, 58, 85, 95, 99, 106, 106, 122, 123, 144, 172, 186, 186, 195, 203, 214, 217, 234, 235, 239, 250, 271, 283, 317, 324, 329, 333, 334, 369, 370, 392, 397, 425, 450, 505, 523, 543, 550], "ζ = 1/2": [45, 45, 60, 60, 67, 67, 85, 85, 102, 102, 109, 109, 125, 125, 184, 184, 196, 196, 206, 206, 223, 223, 244, 244, 256, 256, 302, 302, 323, 323, 330, 330, 368, 368, 408, 408, 421, 421, 521, 521, 545, 545]}}, "density_of_states": {"bin_width_cm-1": 40, "percent_of_modes": [2, 11, 15, 7, 10, 12, 5, 4, 10, 7, 4, 4, 3, 4, 1, 0], "percent_imaginary": 0.1}, "mean_frequency_cm-1": null, "zero_point_energy_meV_per_atom": null, "vibrational_entropy_J_per_K_mol_atoms": null, "isochoric_heat_capacity_J_per_K_mol_atoms": null}, "structure": {"cell": {"a": 9.099, "b": 6.634, "c": 7.668, "beta": 114.81}, "sites": [["Bi", "4e", 0, 0.4455, 0.25], ["Mg", "4a", 0, 0, 0], ["F", "4e", 0, 0.0831, 0.25], ["F", "8f", 0.002, 0.3018, 0.9577], ["F", "8f", 0.2353, 0.006, 0.6182]], "relaxed_in": "r²SCAN", "starting_structure": "a calculated one from the Alexandria database"}, "ground_state": {"method": "r²SCAN", "program": "our DFT code", "energy_above_hull_meV_per_atom": 61, "magnetic_order": "none"}, "notes_on_the_results": {"notes": ["For the interpolation, each force constant, apart from the dipoles' part, which is summed by Ewald's method, is shared among its pair's periodic images, with weights that fall as the seventh power of their distance, and the shares are then adjusted to meet Born and Huang's conditions of rotational invariance and zero stress. That leaves the modes at the superlattice's own wavevectors as they were calculated.", "There are imaginary modes at 1 of the 6 wavevectors that were calculated. The lowest calculated mode is 14i cm⁻¹ at the zone-boundary point q = (1, 0, 0). It has 53% of its kinetic energy on F, 35% on Bi and 13% on Mg, and moves the atoms mostly along c. F moves furthest. So the crystal would probably distort at 0 K, unless zero-point motion prevents it. Heat can make such a structure stable, which harmonic phonons can't show.", "The sums over the modes don't count as values, since they need every mode to be real. With every imaginary mode taken as a real one of the same size, the sums over the zone give a mean frequency of 243 cm⁻¹, a zero-point energy of 45.1 meV per atom, and at 298 K an entropy of 28.5 and a heat capacity of 21.7 J/(K·mol of atoms).", "The dispersion's lines are in the reciprocal axes of the conventional cell, and run from Γ up to the wave that doubles the primitive cell. A point with * is interpolated, which is least sure for the lowest branches, and can make a real mode imaginary, or an imaginary one real. At ζ = 0 the longitudinal modes have their shift for that direction.", "The remaining notes are on the crystal's structure and ground state.", "Learned potentials relaxed some other structures of this formula and put them higher, and DFT didn't calculate them, so one may still be lower."]}, "run_times": {"this_property": ["Our DFT code, r²SCAN single point, 27 runs (14 atoms, 4×4×4 k-mesh): 15 to 25 s each on 4 vCPUs (AMD EPYC), summing to 8.6 min.", "Our DFT code, r²SCAN single point, 81 runs (28 atoms, 32 k-points): 10 to 17 s each on 16 vCPUs (AMD EPYC), summing to 18 min.", "Our DFT code, r²SCAN DFPT permittivity and Born charges with their ground state (14 atoms, 48 k-points, further k-points of its own for the field's response): 12 s on 16 vCPUs (AMD EPYC).", "phonopy, phonon spectrum and thermal properties from given force constants (14 atoms): 4 s on 4 vCPUs (AMD EPYC).", "phonopy, phonon spectrum and thermal properties from given force constants (14 atoms): 29 s on 1 vCPU (Intel Xeon).", "phonopy, phonon density of states from given force constants (14 atoms): 9 s on 1 vCPU (Intel Xeon).", "phonopy, phonon dispersion from given force constants (14 atoms): 1 s on 1 vCPU (Intel Xeon).", "Together these used 5.4 vCPU-hours."]}}